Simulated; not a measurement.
{"formula": "NaInSnSe4", "space_group": "I-4", "property": "band gap", "method": {"name": "HSE06, without phonons or spin–orbit coupling, but for the values that name the coupling", "program": "dft", "known_error": "In our tests on 150 semiconductors to which it gave 1 to 4 eV, HSE06 missed the measured gap by 0.3 eV on average, and was up to about 1 eV too narrow in ionic ones."}, "notes": ["The change that spin–orbit coupling makes to the gap is from HSE06 made self-consistent with it.", "In our tests on 16 gaps under 4 eV, HSE06 with the coupling was 0.2 eV narrower than measured on average, and it can be 1 eV narrower in an ionic crystal."], "structure": {"cell": {"a": 6.668, "c": 9.655}, "sites": [["Na", "2a", 0, 0, 0], ["In", "2b", 0, 0, 0.5], ["Sn", "2c", 0, 0.5, 0.25], ["Se", "8g", 0.2277, 0.2366, 0.3571]], "relaxed_in": "r²SCAN+rVV10", "starting_structure": "a calculated one, made by putting other elements into a structure from the Materials Project or the Crystallography Open Database and relaxing it with the learned potential PET-OMat"}, "values": {"band_gap_eV": 2.47, "gap_type": "direct", "valence_top_at": "Γ", "conduction_bottom_at": "Γ", "least_direct_gap_eV": 2.47, "band_gap_with_spin_orbit_eV": 2.38, "least_direct_gap_with_spin_orbit_eV": 2.38}, "ground_state": {"method": "r²SCAN+rVV10", "program": "dft", "energy_above_hull_meV_per_atom": 51, "band_gap_eV": 1.95, "band_gap_with_spin_orbit_eV": 1.88, "magnetic_order": "none"}, "run_times": {"this_property": ["HSE06 single point, 2 runs (7 atoms): 7 s (16 k-points) and 8 s (4×4×4 k-mesh) on 16 vCPUs.", "HSE06+SOC single point (7 atoms, 16 k-points): 39 s on 16 vCPUs (AMD EPYC).", "Together these used 14 vCPU-minutes."]}}